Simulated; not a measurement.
{"formula": "Ca(NH3)2(BH4)2", "space_group": "Pbcn", "property": "orbital make-up of the electronic states", "method": {"name": "r²SCAN+rVV10, with Löwdin's projections of the states", "program": "our DFT code", "known_error": "In our tests on 61 crystals, our DFT code and VASP agreed within 0.05 eV on a centre and 1 point on a share nine times in ten, but another choice of orbitals often changes a share by 10 to 60% of itself, and typically moves a centre by 0.1 eV, or by 0.3 for an early metal's d and 0.7 for a metal's p."}, "notes": ["Our DFT code projects the states on free atoms' orbitals, made orthogonal by Löwdin's method, and our own script averages over energy, so counts and shares are approximate.", "A shell's centre is the mean energy of the middle 80% of its filled states, over all its element's atoms, and its marks are the means around their 10% and 90% points. Its count includes its share of the bonds, so a formally empty shell has one too.", "What a shell has below the lowest energy that is counted, as in the 2s bands of N, O and F, is left out, so its count can be short.", "Energies are from the valence-band top, and states are counted down to −12 eV. A shell may have gaps between its marks, so its centre is a mean and needn't be a level. Weight in a distant band can pull a mark far out, and the centre too.", "The shares of the highest filled and the lowest empty state are means over any states that are degenerate with them. Those within 0.3 eV can differ, since a flatter band nearby can outweigh that state.", "The rest of the states lies in shells that aren't named, such as most elements' outer s, or in no orbital, as between the atoms. At the lowest empty state it is so large that the named shells are a poor description. Most metals' empty p shells aren't projected on, so their neighbours' counts and shares take in part of that weight.", "The empty d shell of Ca is projected on for the shares, and not for the counts.", "The d shell of Ca is wide enough to take in part of the neighbours' states, so its weight in the filled states can be too high.", "The remaining notes are on the crystal's structure and ground state.", "The gap in r²SCAN+rVV10 is typically 20 to 30% too narrow, by our tests."], "values": {"filled_shells": {"B 2p": {"electrons_per_atom": 2.9, "centre_eV": -1.22, "lower_mark_eV": -2.0, "upper_mark_eV": -0.5}, "N 2p": {"electrons_per_atom": 4.4, "centre_eV": -3.57, "lower_mark_eV": -5.4, "upper_mark_eV": -0.4}, "H 1s": {"electrons_per_atom": 0.8, "centre_eV": -3.18, "lower_mark_eV": -6.7, "upper_mark_eV": -0.7}}, "shares_within_0.3_eV_of_the_valence_band_top_percent": {"N 2p": 55, "B 2p": 19, "H 1s": 19, "Ca 3d": 1, "the rest": 6}, "shares_within_0.3_eV_of_the_conduction_band_bottom_percent": {"H 1s": 30, "Ca 3d": 25, "B 2p": 9, "N 2p": 1, "the rest": 35}, "shares_of_the_highest_filled_state_percent": {"N 2p": 46, "H 1s": 24, "B 2p": 23, "the rest": 6}, "shares_of_the_lowest_empty_state_percent": {"H 1s": 33, "Ca 3d": 19, "B 2p": 8, "N 2p": 1, "the rest": 40}}, "structure": {"cell": {"a": 6.371, "b": 8.074, "c": 12.039}, "sites": [["Ca", "4c", 0, 0.2483, 0.25], ["B", "8d", 0.2309, 0.4714, 0.6583], ["N", "8d", 0.2571, 0.2553, 0.9133], ["H", "8d", 0.0953, 0.4534, 0.1083], ["H", "8d", 0.1136, 0.2933, 0.886], ["H", "8d", 0.1022, 0.0193, 0.1085], ["H", "8d", 0.177, 0.3263, 0.6658], ["H", "8d", 0.2335, 0.1434, 0.9498], ["H", "8d", 0.2054, 0.1674, 0.4771], ["H", "8d", 0.2425, 0.0254, 0.7523]], "relaxed_in": "r²SCAN+rVV10", "starting_structure": "a calculated one from the Materials Project"}, "ground_state": {"method": "r²SCAN+rVV10", "program": "our DFT code", "energy_above_hull_meV_per_atom": 0, "magnetic_order": "none"}, "run_times": {"this_property": ["Our DFT code, r²SCAN+rVV10 single point with density of states, 2 runs (76 atoms, 36 k-points, 315-point k-mesh for the density of states): 61 to 62 s each on 16 vCPUs (AMD EPYC).", "Of these, the runs added for the analysis of the shells (methods run: r²SCAN+rVV10) used 16 vCPU-minutes.", "Of these, the runs added for the analysis of the band edges (methods run: r²SCAN+rVV10) used 17 vCPU-minutes.", "A calculation may also rest on runs that weren't added for it."]}}